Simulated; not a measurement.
{"formula": "Tl2S", "space_group": "P31m", "property": "orbital make-up of the electronic states", "method": {"name": "r²SCAN+rVV10, with Löwdin's projections of the states", "program": "our DFT code", "known_error": "In our tests on 61 crystals, our DFT code and VASP agreed within 0.05 eV on a centre and 1 point on a share nine times in ten, but another choice of orbitals often changes a share by 10 to 60% of itself, and typically moves a centre by 0.1 eV, or by 0.3 for an early metal's d and 0.7 for a metal's p."}, "notes": ["Our DFT code projects the states on free atoms' orbitals, made orthogonal by Löwdin's method, and our own script averages over energy, so counts and shares are approximate.", "A shell's centre is the mean energy of the middle 80% of its filled states, over all its element's atoms, and its marks are the means around their 10% and 90% points. Its count includes its share of the bonds, so a formally empty shell has one too.", "Energies are from the valence-band top, and states are counted down to −17 eV. A shell may have gaps between its marks, so its centre is a mean and needn't be a level. Weight in a distant band can pull a mark far out, and the centre too.", "The shares of the highest filled and the lowest empty state are means over any states that are degenerate with them. Those within 0.3 eV can differ, since a flatter band nearby can outweigh that state.", "The rest of the states lies in shells that aren't named, such as most elements' outer s, or in no orbital, as between the atoms.", "These states are calculated without spin–orbit coupling, which would split Tl 6p.", "The remaining notes are on the crystal's structure and ground state.", "Without spin–orbit coupling, a narrow gap in r²SCAN+rVV10 of a compound of Sb, Te, Hg or Tl can be too wide as well as too narrow.", "With spin–orbit coupling a gap in r²SCAN+rVV10 is usually too narrow, so it needn't be nearer the real one than the gap without."], "values": {"filled_shells": {"Tl 6s": {"electrons_per_atom": 1.7, "centre_eV": -4.7, "lower_mark_eV": -6.8, "upper_mark_eV": -0.9}, "Tl 6p": {"electrons_per_atom": 1.1, "centre_eV": null, "lower_mark_eV": null, "upper_mark_eV": -0.9}, "S 3p": {"electrons_per_atom": 4.6, "centre_eV": -2.21, "lower_mark_eV": -5.6, "upper_mark_eV": -0.7}}, "shares_within_0.3_eV_of_the_valence_band_top_percent": {"S 3p": 53, "Tl 6s": 29, "Tl 6p": 16, "the rest": 2}, "shares_within_0.3_eV_of_the_conduction_band_bottom_percent": {"Tl 6p": 73, "Tl 6s": 10, "S 3p": 7, "the rest": 11}, "shares_of_the_highest_filled_state_percent": {"S 3p": 48, "Tl 6s": 36, "Tl 6p": 14, "the rest": 1}, "shares_of_the_lowest_empty_state_percent": {"Tl 6p": 65, "Tl 6s": 15, "S 3p": 10, "the rest": 10}}, "structure": {"cell": {"a": 7.032, "c": 6.082}, "sites": [["Tl", "3c", 0.2903, 0, 0], ["Tl", "3c", 0.6249, 0, 0.4521], ["S", "1a", 0, 0, 0.6264], ["S", "2b", "1/3", "2/3", 0.7713]], "relaxed_in": "r²SCAN+rVV10", "starting_structure": "a calculated one from the Materials Project"}, "ground_state": {"method": "r²SCAN+rVV10", "program": "our DFT code", "energy_above_hull_meV_per_atom": 0, "magnetic_order": "none"}, "notes_on_the_results": {"notes": ["Part of Tl 6p lies far down, among the s bands, which pull its lower mark down to −12.0 eV, and can pull its centre too, which comes out at −3.91 eV, so neither is given as a value.", "The remaining notes are on the crystal's structure and ground state.", "The crystal's relaxation began in space group R3 with 27 atoms in the primitive cell, and ended within 0.03 Å of the higher symmetry of space group P31m."]}, "run_times": {"this_property": ["Our DFT code, r²SCAN+rVV10 single point with density of states (9 atoms, 4×4×4 k-mesh, 9×9×9 k-mesh for the density of states): 22 s on 16 vCPUs (AMD EPYC)."]}}